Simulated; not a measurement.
{"guest": "W", "face": "tetragonal MoSi₂(112)", "about": "W in place of Si, from the face inwards. That bears on whether it gathers at the face of a growing film of MoSi2, or is buried in it. The face was cut from the crystal with a = 3.22, c = 7.87 Å, with Si outermost. Its outer atoms shift off their symmetric places, in patterns that lie within 0.02 eV a cell of one another.", "method": "Plane-wave PAW DFT in VASP 6.6.1, with its usual datasets at 450 eV. rev-vdW-DF2 made the structures, from the proposals of the learned potential PET-MAD. RPBE, BEEF-vdW and r²SCAN+rVV10 are single points on those, with all lengths scaled to each one's own lattice. The face is an ideal one, in a small cell with no other defect, and energies are electronic unless they say otherwise. The slab is Mo20Si48, 10.3 Å thick with its lowest 20 atoms held, in a cell of 0.83 nm² by 24 Å. Its k-mesh is 3×2 shifted for structures and 4×4 shifted for energies, which are extrapolated from a Gaussian smearing of 0.2 eV, and have a dipole correction. The slab's runs have no spin, and each state was tested for a magnet from one start in rev-vdW-DF2. As the clean slab relaxed, an atom moved by 0.34 Å from the ideal cut. Against rev-vdW-DF2's, lengths are +0.5% in RPBE, +0.0% in BEEF-vdW, -0.5% in r²SCAN+rVV10. The guest is counted from solid W, and the atom that it replaces from solid Si, which needn't be in equilibrium with this compound.", "search": "One Si atom was replaced in each of 4 of its planes. At each site, PET-MAD relaxed 32 starts up to 1.5 Å off the site, and DFT the lowest one or two that stayed within 2.4 Å of it and left the other atoms on theirs. Any structure in which whole planes of the film had slid was set aside, even if lower, since these values are for the unfaulted film. The guest may be lower between the atoms, on top of the face, or where a neighbour has filled the site, none of which is sought here, and nor is any barrier.", "known_errors": ["Our check against measurements, mostly quoted ones, had only lone atoms in pure metals, with no halogen and only two on a lattice site. It added the interstitials' zero-point energies. For the deepest H's energy against the enthalpy of solution in the bulk, in 14 cases (H), rev-vdW-DF2 was off by a mean 0.11 eV (24% of their mean size), and by 21% in the changes between them, which met our mark. The first figure is 42% in RPBE, 52% in BEEF-vdW and 23% in r²SCAN+rVV10. For the face's state against the deepest, beside the enthalpy of segregation, in 15 cases (C, S, Si and H), rev-vdW-DF2 was off by a mean 0.29 eV (23% of their mean size), and by 56% in the changes between them, which missed our mark. The first figure is 25% in RPBE, 25% in BEEF-vdW and 30% in r²SCAN+rVV10. Those on a lattice site were off by 0.70 eV (50%) and 0.75 eV (79%), against measurements that we had marked beforehand as weak.", "In random samples, the differences between a case's states and tops moved by a mean 0.01 eV (1% of their mean size) and at most 0.10 eV, in 174 cases, with two more k-points each way in rev-vdW-DF2. Lone atoms' formation energies then moved by a mean 0.01 eV (1% of their mean size) and at most 0.14 eV, in 171 cases. The Bader charges' grid wasn't tested.", "Our DFT code, a second code with its own datasets, differed on the energies between states and tops by a mean 0.02 eV (1% of their mean size) and at most 0.14 eV, in 122 cases, and in r²SCAN+rVV10 by a mean 0.02 eV (1% of their mean size) and at most 0.15 eV, in 122 cases. It didn't repeat the formation energies.", "On lattice sites, a larger slab moved those differences in rev-vdW-DF2 by a mean 0.11 eV (13% of their mean size) and at most 0.53 eV, in 18 cases, and the formation energies by a mean 0.09 eV (5% of their mean size) and at most 0.59 eV, in 20 cases.", "Between the atoms, a larger slab moved those differences in rev-vdW-DF2 by a mean 0.08 eV (4% of their mean size) and at most 0.37 eV, in 9 cases, and the formation energies by a mean 0.05 eV (4% of their mean size) and at most 0.20 eV, in 9 cases.", "With three times the starts, on the same potential, 1 of 119 states and 1 of 15 tops were new or over 0.05 eV lower."], "sites": [{"site_under_the_outermost_atoms_Å": 0.0, "the_guest_lies": "in the site", "formation_energy_eV": {"rev-vdW-DF2": 2.67, "RPBE": 2.58, "BEEF-vdW": 2.61, "r²SCAN+rVV10": 2.85, "range": "0.27 eV, 10% of their mean size", "signs": "agree"}, "energy_over_that_at_4.4_Å_eV": {"rev-vdW-DF2": 0.2, "RPBE": 0.14, "BEEF-vdW": 0.11, "r²SCAN+rVV10": 0.12, "range": "0.09 eV, 63% of their mean size", "signs": "agree"}, "in_rev-vdW-DF2": {"move_off_the_site_Å": 0.23, "height_over_the_clean_face's_outermost_atoms_Å": -0.2, "nearest_neighbours_Å": {"Si": [2.41, 2.47, 2.68, 2.69], "Mo": [2.53, 2.59]}, "bader_charge_e": 0.1, "largest_move_of_a_film_atom_Å": 0.29, "it_and_its_neighbours_Å": "W 0.00 0.00 -0.20; Si 0.32 -0.02 -2.58; Si -2.10 1.31 -0.23; Mo 0.26 2.31 -1.20; Mo 0.25 -2.38 -1.19; Si 2.40 1.17 -0.29; Si -2.03 -1.14 -1.53"}}, {"site_under_the_outermost_atoms_Å": 0.5, "the_guest_lies": "in the site", "formation_energy_eV": {"rev-vdW-DF2": 2.45, "RPBE": 2.36, "BEEF-vdW": 2.39, "r²SCAN+rVV10": 2.57, "range": "0.21 eV, 9% of their mean size", "signs": "agree"}, "energy_over_that_at_4.4_Å_eV": {"rev-vdW-DF2": -0.02, "RPBE": -0.08, "BEEF-vdW": -0.11, "r²SCAN+rVV10": -0.16, "range": "0.14 eV, of values near zero", "signs": "too near zero to tell"}, "in_rev-vdW-DF2": {"move_off_the_site_Å": 0.64, "height_over_the_clean_face's_outermost_atoms_Å": -0.59, "nearest_neighbours_Å": {"Si": [2.43, 2.53, 2.56, 2.73, 2.75], "Mo": [2.55, 2.57, 3.07]}, "bader_charge_e": 0.1, "largest_move_of_a_film_atom_Å": 0.7, "it_and_its_neighbours_Å": "W 0.00 0.00 -0.59; Si -0.59 -2.09 -1.67; Si -2.26 -0.96 0.02; Mo 1.94 1.54 -1.19; Si 2.26 -0.84 0.25; Mo -0.45 0.36 -3.10; Si 1.85 -0.79 -2.44; Si -0.44 2.60 -1.36; Mo -2.67 1.42 -1.12"}}, {"site_under_the_outermost_atoms_Å": 2.5, "the_guest_lies": "in the site", "formation_energy_eV": {"rev-vdW-DF2": 2.08, "RPBE": 2.06, "BEEF-vdW": 2.11, "r²SCAN+rVV10": 2.28, "range": "0.22 eV, 10% of their mean size", "signs": "agree"}, "energy_over_that_at_4.4_Å_eV": {"rev-vdW-DF2": -0.39, "RPBE": -0.37, "BEEF-vdW": -0.39, "r²SCAN+rVV10": -0.45, "range": "0.08 eV, 20% of their mean size", "signs": "agree"}, "in_rev-vdW-DF2": {"move_off_the_site_Å": 0.26, "height_over_the_clean_face's_outermost_atoms_Å": -2.35, "nearest_neighbours_Å": {"Mo": [2.57, 2.61, 2.62, 2.69, 2.82], "Si": [2.58, 2.65, 2.69, 2.71, 2.8, 2.98, 3.04]}, "bader_charge_e": 0.28, "largest_move_of_a_film_atom_Å": 0.71, "it_and_its_neighbours_Å": "W 0.00 0.00 -2.35; Mo -2.10 1.26 -3.10; Si -2.11 -1.14 -1.41; Mo 0.23 2.30 -1.14; Mo 0.22 -2.29 -1.10; Si 0.24 -2.26 -3.71; Si 0.65 -0.04 0.26; Mo 0.22 0.07 -5.03; Si 0.22 2.33 -3.72; Si 2.48 -1.05 -1.58; Mo 2.46 1.18 -3.06; Si -1.94 1.18 -0.43; Si -2.05 -1.05 -4.33"}}, {"site_under_the_outermost_atoms_Å": 4.4, "the_guest_lies": "in the site", "formation_energy_eV": {"rev-vdW-DF2": 2.47, "RPBE": 2.43, "BEEF-vdW": 2.5, "r²SCAN+rVV10": 2.73, "range": "0.30 eV, 12% of their mean size", "signs": "agree"}, "in_rev-vdW-DF2": {"move_off_the_site_Å": 0.6, "height_over_the_clean_face's_outermost_atoms_Å": -3.76, "nearest_neighbours_Å": {"Mo": [2.49, 2.57, 2.78, 2.78], "Si": [2.64, 2.64, 2.66, 2.79, 2.8, 2.86, 2.99]}, "bader_charge_e": 0.26, "largest_move_of_a_film_atom_Å": 0.48, "it_and_its_neighbours_Å": "W 0.00 0.00 -3.76; Mo 0.00 2.38 -3.02; Mo 0.00 -2.48 -3.08; Si 2.30 -1.30 -3.75; Si -2.30 -1.30 -3.75; Si 0.00 -0.07 -1.10; Mo 2.25 1.03 -5.02; Mo -2.26 1.03 -5.02; Si 2.24 1.03 -2.45; Si -2.25 1.03 -2.45; Si 0.00 2.12 -5.67; Si 0.00 -2.32 -5.65"}}], "doubts": ["Some of these results are doubtful; see the notes after them."], "notes_on_the_results": {"doubts": ["The state at 0.5 Å isn't the lowest that was found. A structure with one of the film's atoms moved by over 1.5 Å lies 0.07 eV lower, in rev-vdW-DF2 on the structures' mesh, and such structures weren't sought for themselves."]}, "run_times": ["rev-vdW-DF2 single points on a crystal at several volumes in VASP, 3 runs (1 to 3 atoms): 395 to 444 s each on 16 vCPUs (AMD EPYC).", "RPBE single points on a crystal at several volumes in VASP, 3 runs (1 to 3 atoms): 21 to 72 s each on 16 vCPUs (AMD EPYC).", "BEEF-vdW single points on a crystal at several volumes in VASP, 3 runs (1 to 3 atoms): 228 to 454 s each on 16 vCPUs (AMD EPYC, Intel Xeon).", "r²SCAN+rVV10 single points on a crystal at several volumes in VASP, 3 runs (1 to 3 atoms): 94 to 568 s each on 16 vCPUs (AMD EPYC).", "a search with the learned potential PET-MAD, 5 runs (68 atoms): 37 to 81 s each on 16 vCPUs (AMD EPYC, Intel Xeon).", "rev-vdW-DF2 relaxation of a slab in VASP, with the learned potential PET-MAD choosing the steps, 10 runs (68 atoms): 604 to 1,387 s each on 16 vCPUs (AMD EPYC, Intel Xeon).", "rev-vdW-DF2 single point on a slab in VASP, with Bader's charges by critic2, 6 runs (68 atoms): 564 to 907 s each on 16 vCPUs (AMD EPYC, Intel Xeon).", "RPBE, BEEF-vdW and r²SCAN+rVV10 single points on a slab in VASP, 5 runs (68 atoms): 2,009 to 3,878 s each on 16 vCPUs (AMD EPYC, Intel Xeon).", "rev-vdW-DF2 test for spin in VASP, 5 runs (68 atoms): 1,069 to 1,652 s each on 16 vCPUs (AMD EPYC)."]}